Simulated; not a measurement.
{"formula": "ZrO2", "space_group": "P2_1/c", "property": "band gap's change with temperature", "method": {"name": "the non-adiabatic theory of Allen, Heine and Cardona, with r²SCAN's electrons and harmonic phonons from displaced atoms in a supercell", "program": "VASP 6.6.1, with our DFT code for the Born charges and the electronic permittivity; UPET 0.3.1 for the learned potentials; phonopy 4.13.0 to test the phonons; and our own scripts for the force constants, the longest polar waves and Fröhlich's estimate", "known_error": "In our tests on tetrahedral group IV, III–V and II–VI semiconductors, 12 slopes near 300 K were typically 12% off measurement, mostly too gentle, and 15 zero-point shifts 40% off (most against the values in Miglio et al., arXiv:2011.12765), mostly too large in size, but other crystals may err far more: in LiH the method missed nearly all of the gap's measured fall from 0 to 300 K."}, "notes": ["Each shift, and each change of the cell, is from the static crystal, whose atoms are at rest. A band edge's shift is positive upward in energy. The edges' wave vectors are the ground state's, and a real or warm crystal may order its valleys otherwise. Excitons, spin–orbit coupling and the phonons' anharmonicity are left out.", "The phonons were calculated in one supercell, of 48 atoms and with one wave vector for its electrons, and interpolated to a mesh of 16×14×14, with a correction for longer polar waves.", "A broadening of the levels by 20 meV leaves the polar phonons' part of the slope unsure by about 20%, and usually too steep.", "Fröhlich's binding, αħω, is what the field of the polar phonons alone would give a carrier at its band edge, and is only for comparison. Its mass is the square of the mean of √m over directions and over the edge's bands, a polar phonon's energy from the edge.", "A band edge's k is in the reciprocal vectors of the cell that is given.", "The remaining notes are on the crystal's structure and ground state.", "The gap in r²SCAN is typically 20 to 30% too narrow, by our tests."], "caution": "Some of these results are doubtful; see the notes after them.", "values": {"slope_at_300_K_meV_per_K": null, "zero_point_shift_meV": null, "shift_at_300_K_meV": null, "change_from_0_to_300_K_meV": null, "band_gap_at_300_K_in_r²SCAN_eV": null, "by_vibrations_at_a_fixed_lattice": {"slope_at_300_K_meV_per_K": -0.44, "zero_point_shift_meV": -488, "shift_at_300_K_meV": -550}, "valence_edge_at_a_fixed_lattice": {"at": "Γ", "slope_at_300_K_meV_per_K": 0.33, "zero_point_shift_meV": 269, "shift_at_300_K_meV": 320}, "conduction_edge_at_a_fixed_lattice": {"at": "the zone-boundary point k = (0.5, 0, 0)", "slope_at_300_K_meV_per_K": -0.12, "zero_point_shift_meV": -219, "shift_at_300_K_meV": -229}, "frohlich_coupling": {"hole": 3.6, "electron": 3.0}, "frohlich_binding_meV": {"hole": 297, "electron": 248}, "frohlich_mass_m_e": {"hole": 3.2, "electron": 2.2}, "mean_electronic_permittivity": 4.9, "mean_static_permittivity": 19.8, "mean_polar_phonon_meV": 84, "mean_phonon_meV": 47, "rms_displacement_along_one_axis_pm": {"O": {"0 K": 5.4, "300 K": 7.5}, "Zr": {"0 K": 3.2, "300 K": 5.6}}}, "measured": ["Another published value of the band gap is 5.5 eV, at an unstated temperature, taken here to be of the form with space group P2_1/c (quoted by Choudhary et al., arXiv:1804.01032, 2018).", "A measured gap includes the effects of vibrations and of spin–orbit coupling, which usually narrow it, and an optical one is lower again by the exciton's binding. Where the gap is indirect, a value that isn't said to be direct or indirect may be the lowest direct gap.", "Measured on ZrO2 (phase not stated): electronic permittivity 4.8 (from refractive index squared).", "Measured on ZrO2 (phase not stated): electronic permittivity 4.8 (refractive index squared).", "Measured: static permittivity 25 (monoclinic)."], "structure": {"cell": {"a": 5.154, "b": 5.226, "c": 5.332, "beta": 99.41}, "sites": [["Zr", "4e", 0.2239, 0.0422, 0.2903], ["O", "4e", 0.0503, 0.7428, 0.5224], ["O", "4e", 0.4313, 0.1673, 0.6551]], "relaxed_in": "r²SCAN", "starting_structure": "a measured one from the Crystallography Open Database"}, "ground_state": {"method": "r²SCAN", "program": "our DFT code", "energy_above_hull_meV_per_atom": 0, "band_gap_eV": 4.16, "magnetic_order": "none"}, "notes_on_the_results": {"notes": ["The crystal distorts, or has imaginary modes at rest or under a slight strain, in the learned potential PET-OMAD, which relaxes the structure in place of DFT.", "The thermal expansion is left out, since in the learned potential PET-MAD, which relaxes the structure in place of DFT, the crystal's phonons, averaged over its pulls and pushes, have an imaginary mode of 46i cm⁻¹.", "It may be unstable, or turn so under a slight strain, but a potential can also invent such a mode.", "Without the expansion there are no totals, and the values at a fixed lattice aren't those of a real crystal.", "Halving that mesh moves the shifts at 0 and 300 K by 2 and 6 meV, and the slope by 0.04 meV/K.", "In VASP's runs for the vibrations, the gap between the wave vectors of the ground state's edges is 4.14 eV before any shift."]}, "run_times": {"this_property": ["Our DFT code, r²SCAN single point (12 atoms, 72 k-points): 5 s on 4 vCPUs (AMD EPYC).", "Our DFT code, r²SCAN DFPT permittivity and Born charges with their ground state (12 atoms, 72 k-points, 288-point k-mesh for the field's response in a reduced basis): 59 s on 16 vCPUs (Intel Xeon).", "The learned potential PET-OMAD, relaxation, and quasi-harmonic phonons in supercells (12-atom unit cell): 2.7 min on 4 vCPUs (AMD EPYC).", "The learned potential PET-MAD, relaxation, and quasi-harmonic phonons in supercells (12-atom unit cell): 3.5 min on 4 vCPUs (AMD EPYC)."]}}